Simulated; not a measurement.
{"material": "Hf0.75Zr0.25O2 with uncompensated vacancies on 3.12% of the O sites, stress-free", "series": ["Hf0.75Zr0.25O2 with n uncompensated anion vacancies, in a cell of 32 formula units, stress-free: the number n changes", "Fluorite oxides with 2 uncompensated anion vacancies, in a cell of 32 formula units, stress-free: the host changes"], "method": "Plane-wave PAW DFT in our DFT code, with static nuclei, in a neutral periodic cell of 32 formula units, Hf24Zr8O62. Structures were searched with the learned potential PET-MAD, which also proposed the steps, and relaxed on r²SCAN+rVV10's forces at the k-point (¼, ¼, ¼). Values in r²SCAN, PBEsol and LDA are each relaxed again in that functional, on its own lattice, and HSE06's are single points on the r²SCAN+rVV10 structures. Energies, gaps and charges are taken on four k-points that include Γ, after a search for lower electronic states, which also tries spin in the main method, and in the others if the gap is narrow. A gap is between the last filled and the first empty level there, a defect's included. The smooth cutoff is centred at 570 eV, or 510 eV in HSE06. The cell's edges are free and its angles held. The polar phase's long axis is a, its polar and spacer layers alternate along b, and its polar axis is c. Space groups are those of the pure oxides. The starting state was tested for a plateau by relaxing its atoms further, towards 0.001 eV/Å, and then its cell if they moved, and any fall of over 0.5 meV per formula unit was kept. The reversed states and any minimum on a route weren't tested so. The cations are in one fixed quasi-random arrangement. Coordinations are Hoppe's effective ones, with their weighted bond lengths. The dopants' and vacancies' sites aren't searched again in the reversed state, so it can differ in energy. Uniform reversal is a climbing elastic band on which the rows of anions along c are held in step, as is the ions' net shift along a and b. The atoms are otherwise free. A barrier is its top over the starting state. That top wasn't tested for a second unstable direction, so a lower way may lie beside it. The polarisation is half the charge that a reversal moves along c, by Berry phases. Those phases, and the images' and the reversed state's energies, are at (¼, ¼, ¼). The steepest slope is the field along c at which the band's own path would run downhill throughout. Nothing is relaxed in a field, so it only estimates the intrinsic coercive field. Real films switch by nuclei and moving walls, at lower fields. The free path holds no atoms, and its barrier depends on the cell's size. It was searched with PET-MAD, on which its way between the saddles rests. The other methods have only the saddle that is highest in the main one. PET-MAD would relax an uncompensated vacancy as a charged one, so it searched with those filled, and DFT refined the summits with them empty. So a path that begins at such a vacancy wasn't looked for.", "known_errors": ["The checks against measurements give mean differences, for r²SCAN+rVV10 unless another method is named. Our marks were set beforehand. A value's is in brackets, and changes between compositions or stresses have to be within 50% of their size, with 80% going the right way.", "The polarisation by the tetragonal route, against spontaneous ones inferred from Y-doped HfO2 films: 12% off on 3 values (mark 20%). This met our marks.", "That polarisation, against √3 times the remanent one of (111) HfO2 films with Ce, Y or Zr: 2.1 times as large on 5 values (mark 20%); the changes are 46% off; 2 of 2 go the right way. This missed our marks. A remanent value counts only the part of a film that is polar and switches.", "The steepest slope of a uniform reversal's energy against its polarisation, on the route where it's least, against the coercive fields along c of (111) HfO2 films with Ce, Y or Zr: 7.7 times as large on 5 values (mark 50%). This missed our marks. Films switch by nuclei and moving walls.", "Barriers have no measured values. Other dopants weren't checked, nor the effects of vacancies or strain.", "VASP's r²SCAN+rVV10 differs by 4% on 22 barriers (of 74 meV per formula unit on average).", "In undoped crystals, on 24 barriers (of 106 meV per formula unit on average), the differences from the RPA are 5% for r²SCAN+rVV10, 7% for r²SCAN, 5% for PBEsol, 9% for LDA and 12% for HSE06.", "The free path is searched twice, the second time harder, and the lower sound one is kept. ", "Our DFT code warns that the Berry phases' mesh is coarse, but 2×2×4 k-points changed 15 polarisations by 0.3% at most.", "Another quasi-random arrangement of the dopants changed 48 uniform barriers by 11% on average, and 37 meV per formula unit at most."], "doubts": ["Some of these results are doubtful; see the notes after them."], "starting_state": {"r²SCAN+rVV10": {"a_b_c_A": [5.24, 5.029, 5.035], "volume_per_cation_site_A3": 33.17, "by_element": {"Hf": {"coordination": 6.7, "bond_A": 2.129, "bader_charge_e": 2.69}, "Zr": {"coordination": 6.2, "bond_A": 2.142, "bader_charge_e": 2.49}, "O": {"coordination": 3.4, "bond_A": 2.131, "bader_charge_e": -1.36}}, "mean_anion_shifts_from_fluorite_A": {"tetragonal_along_a": 0.364, "polar_along_c": 0.3, "antipolar_along_c": 0.298}}, "gap_eV": {"r²SCAN+rVV10": 1.59, "HSE06": 2.22}}, "uniform_reversal": {"by the tetragonal structure": {"motion": "The threefold oxygens go back through their fluorite sites, and the same layers end polar.", "barrier_meV_per_formula_unit": {"r²SCAN+rVV10": 69.5, "r²SCAN": 68.2, "PBEsol": 66.8, "LDA": 65.2, "HSE06": 65.0}, "polarisation_uC_per_cm2": {"r²SCAN+rVV10": 55.1, "r²SCAN": 53.0, "PBEsol": 55.8, "LDA": 58.4}, "steepest_slope_as_a_field_there_and_back_MV_per_cm": {"r²SCAN": [15.3, 15.7], "LDA": [16.2, 16.7]}, "reversed_state's_energy_meV_per_formula_unit": {"r²SCAN+rVV10": 0.9, "r²SCAN": 1.2, "PBEsol": 0.5, "LDA": 0.4}, "no_field": "In r²SCAN+rVV10 and PBEsol the band takes another way, or is too irregular for one.", "r²SCAN+rVV10": {"tetragonal_minimum": "yes", "anions'_mean_travel_against_the_cations_A": 0.604, "effective_charge_of_an_anion_over_that_travel_e": -1.95, "images": {"charge_switched_uC_per_cm2": [0.0, 6.9, 14.4, 23.4, 34.1, 42.8, 54.4, 67.4, 76.7, 80.1, 76.8, 85.0, 89.9, 94.1, 98.2, 102.2, 106.2, 110.3], "energy_meV_per_formula_unit": [0.0, 8.1, 30.1, 57.0, 68.0, 64.2, 60.4, 65.2, 69.8, 69.0, 69.8, 62.9, 52.3, 39.0, 25.1, 12.7, 0.9], "largest_force_left_eV_per_A": 0.08}}, "top": {"r²SCAN+rVV10": {"a_b_c_A": [5.198, 5.055, 5.06], "volume_per_cation_site_A3": 33.24, "by_element": {"Hf": {"coordination": 6.3, "bond_A": 2.123, "bader_charge_e": 2.71}, "Zr": {"coordination": 6.0, "bond_A": 2.144, "bader_charge_e": 2.47}, "O": {"coordination": 3.2, "bond_A": 2.127, "bader_charge_e": -1.37}}, "mean_anion_shifts_from_fluorite_A": {"tetragonal_along_a": 0.294, "polar_along_c": -0.11, "antipolar_along_c": -0.073}}, "gap_eV": {"r²SCAN+rVV10": 1.61, "HSE06": 2.27}}}, "with the layers changing roles": {"motion": "The spacer layers turn polar as the polar ones turn into spacers. Halfway is the Pbcn structure, or the tetragonal one where the antipolar shift vanishes.", "barrier_meV_per_formula_unit": null, "polarisation_uC_per_cm2": {"r²SCAN+rVV10": 54.4, "r²SCAN": 52.4}, "no_polarisation": {"PBEsol": "The gap falls under 0.15 eV on this route.", "LDA": "The Berry phase's branch couldn't be followed from one image to the next."}, "reversed_state's_energy_meV_per_formula_unit": {"r²SCAN+rVV10": 16.1, "r²SCAN": 16.4, "PBEsol": 15.7, "LDA": 14.1}, "no_field": "In r²SCAN+rVV10 and r²SCAN the band takes another way, or is too irregular for one.", "antipolar_shift_near_halfway_A": {"r²SCAN+rVV10": 0.0, "r²SCAN": 0.01, "PBEsol": 0.04, "LDA": 0.03}, "r²SCAN+rVV10": {"anions'_mean_travel_against_the_cations_A": 0.578, "effective_charge_of_an_anion_over_that_travel_e": -2.01, "images": {"charge_switched_uC_per_cm2": [0.0, 3.6, 8.7, 15.6, 24.5, 37.0, 33.2, 39.8, 49.4, 56.7, 59.8, 67.9, 78.0, 86.8, 96.4, 103.3, 108.9], "energy_meV_per_formula_unit": [0.0, 2.2, 12.8, 36.7, 78.5, 146.1, 96.5, 96.6, 91.9, 78.1, 98.9, 104.8, 116.1, 73.5, 41.6, 22.5, 16.1], "largest_force_left_eV_per_A": 3.18}}, "top": {"r²SCAN+rVV10": {"a_b_c_A": [5.2, 5.063, 5.06], "volume_per_cation_site_A3": 33.3, "by_element": {"Hf": {"coordination": 6.3, "bond_A": 2.125, "bader_charge_e": 2.71}, "Zr": {"coordination": 6.1, "bond_A": 2.145, "bader_charge_e": 2.47}, "O": {"coordination": 3.2, "bond_A": 2.129, "bader_charge_e": -1.37}}, "mean_anion_shifts_from_fluorite_A": {"tetragonal_along_a": 0.282, "polar_along_c": 0.11, "antipolar_along_c": 0.076}, "moment_muB": 2.0}, "gap_eV": {"r²SCAN+rVV10": 0.25, "HSE06": 0.67}}}, "across the cation planes": {"motion": "The threefold oxygens go on through a plane of cations, by the Pbcm structure. That moves charge the opposite way to the other two routes.", "barrier_meV_per_formula_unit": {"r²SCAN+rVV10": 139.2, "r²SCAN": 156.2, "PBEsol": 140.0, "LDA": 129.8, "HSE06": 174.7}, "polarisation_uC_per_cm2": {"r²SCAN+rVV10": 66.5, "r²SCAN": 67.9, "PBEsol": 66.0, "LDA": 65.5}, "steepest_slope_as_a_field_there_and_back_MV_per_cm": {"r²SCAN+rVV10": [15.2, 15.1], "r²SCAN": [16.3, 16.2], "PBEsol": [15.6, 15.5], "LDA": [15.3, 15.1]}, "reversed_state's_energy_meV_per_formula_unit": {"r²SCAN+rVV10": 1.9, "r²SCAN": 2.2, "PBEsol": 1.2, "LDA": 1.3}, "r²SCAN+rVV10": {"anions'_mean_travel_against_the_cations_A": 0.695, "effective_charge_of_an_anion_over_that_travel_e": -2.04, "images": {"charge_switched_uC_per_cm2": [0.0, 7.9, 18.5, 32.7, 49.0, 66.6, 83.9, 100.2, 114.3, 125.0, 132.9], "energy_meV_per_formula_unit": [0.0, 9.0, 37.9, 82.1, 122.6, 139.2, 123.3, 84.0, 40.4, 11.1, 1.9], "largest_force_left_eV_per_A": 0.07}}, "top": {"r²SCAN+rVV10": {"a_b_c_A": [5.275, 5.006, 4.862], "volume_per_cation_site_A3": 32.09, "by_element": {"Hf": {"coordination": 6.1, "bond_A": 2.116, "bader_charge_e": 2.68}, "Zr": {"coordination": 5.8, "bond_A": 2.135, "bader_charge_e": 2.47}, "O": {"coordination": 3.1, "bond_A": 2.109, "bader_charge_e": -1.36}}, "mean_anion_shifts_from_fluorite_A": {"tetragonal_along_a": 0.39, "polar_along_c": 0.626, "antipolar_along_c": 0.626}}, "gap_eV": {"r²SCAN+rVV10": 2.14, "HSE06": 2.77}}}}, "easiest_uniform_route": {"r²SCAN+rVV10": "by the tetragonal structure", "r²SCAN": "by the tetragonal structure", "PBEsol": "by the tetragonal structure", "LDA": "by the tetragonal structure", "HSE06": "by the tetragonal structure"}, "lowest_free_path_found": {"search": "PET-MAD relaxed 14 paths, towards 3 reversed states. The one that was kept, by its r²SCAN+rVV10 top, began as the route across the cation planes, taken by single rows of oxygen. It has 6 high summits in PET-MAD, of which r²SCAN+rVV10 refined 4.", "barrier_meV_per_formula_unit": {"r²SCAN+rVV10": 55.1, "r²SCAN": 59.6, "PBEsol": 53.6, "LDA": 52.6, "HSE06": 65.4}, "PET-MAD": {"deepest_well_on_the_way_under_both_polar_states_meV_per_formula_unit": 14}, "r²SCAN+rVV10": {"barrier_eV_per_cell": 1.76, "barrier_over_the_lowest_uniform_one": 0.79, "rows_of_oxygen_at_the_top": {"under a fifth of the way": 4, "on their way": 4, "over four fifths of the way": 0}}, "top": {"r²SCAN+rVV10": {"a_b_c_A": [5.239, 5.005, 5.018], "volume_per_cation_site_A3": 32.9, "by_element": {"Hf": {"coordination": 6.6, "bond_A": 2.127, "bader_charge_e": 2.69}, "Zr": {"coordination": 6.1, "bond_A": 2.14, "bader_charge_e": 2.47}, "O": {"coordination": 3.3, "bond_A": 2.126, "bader_charge_e": -1.36}}, "mean_anion_shifts_from_fluorite_A": {"tetragonal_along_a": 0.367, "polar_along_c": 0.465, "antipolar_along_c": 0.468}}, "gap_eV": {"r²SCAN+rVV10": 1.82, "HSE06": 2.44}}}, "changes": {"from": "Hf0.75Zr0.25O2, stress-free", "the barrier to uniform reversal by the tetragonal structure, in meV per formula unit": {"r²SCAN+rVV10": -3.9, "r²SCAN": -4.3, "PBEsol": -2.3, "LDA": -2.1, "HSE06": -4.7, "methods_agree_on_the_sign": "yes"}, "the barrier to uniform reversal across the cation planes, in meV per formula unit": {"r²SCAN+rVV10": -18.6, "r²SCAN": -15.4, "PBEsol": -21.3, "LDA": -27.3, "HSE06": -16.0, "methods_agree_on_the_sign": "yes"}, "the barrier on the lowest free path found, in meV per formula unit": {"r²SCAN+rVV10": -3.6, "r²SCAN": -3.7, "PBEsol": -4.5, "LDA": -5.1, "methods_agree_on_the_sign": "yes"}, "the polarisation that reverses by the tetragonal structure, in μC/cm²": {"r²SCAN+rVV10": 1.3, "r²SCAN": 0.9, "PBEsol": 1.4, "LDA": 1.7, "methods_agree_on_the_sign": "yes"}, "the polarisation that reverses across the cation planes, in μC/cm²": {"r²SCAN+rVV10": -1.3, "r²SCAN": -1.0, "PBEsol": -1.3, "LDA": -1.6, "methods_agree_on_the_sign": "yes"}}, "r²SCAN+rVV10_structure_at_the_top_by_the_tetragonal_structure": {"cell_A": [[10.396, 0.0, 0.0], [0.0, 10.11, 0.0], [0.0, 0.0, 10.12]], "fractional_positions": {"Hf": "0.9958 0.0035 0.0263; 0.0014 0.0064 0.5212; 0.0067 0.2468 0.7727; 0.9937 0.5024 0.5273; 0.9990 0.7515 0.2781; 0.2575 0.0036 0.7775; 0.2466 0.2512 0.0272; 0.2504 0.2512 0.5267; 0.2563 0.5064 0.7788; 0.2438 0.7483 0.5253; 0.4946 0.0011 0.0273; 0.5051 0.2475 0.2773; 0.5060 0.2485 0.7788; 0.4961 0.5021 0.0288; 0.4915 0.5027 0.5293; 0.5065 0.7428 0.2779; 0.5067 0.7467 0.7789; 0.7555 0.0018 0.2799; 0.7555 0.0021 0.7781; 0.7435 0.2437 0.0274; 0.7439 0.2455 0.5288; 0.7547 0.5006 0.7759; 0.7461 0.7479 0.0268; 0.7442 0.7483 0.5292", "Zr": "0.0086 0.2434 0.2817; 0.9941 0.4985 0.0220; 0.0026 0.7520 0.7754; 0.2538 0.9989 0.2730; 0.2472 0.5038 0.2691; 0.2407 0.7433 0.0300; 0.4917 0.9987 0.5256; 0.7574 0.4981 0.2763", "O": "0.1462 0.1240 0.1506; 0.1495 0.1135 0.6393; 0.1037 0.1193 0.8971; 0.0984 0.3763 0.1398; 0.1618 0.3529 0.3804; 0.0920 0.3613 0.6304; 0.1582 0.3663 0.8844; 0.0995 0.6152 0.3901; 0.1467 0.6153 0.6463; 0.1040 0.6226 0.9031; 0.0912 0.8615 0.1346; 0.1509 0.8715 0.3896; 0.0884 0.8599 0.6302; 0.1579 0.8674 0.8821; 0.3980 0.1328 0.1479; 0.3456 0.1244 0.3996; 0.3998 0.1347 0.6483; 0.3525 0.1370 0.8982; 0.3465 0.3844 0.1366; 0.4100 0.3751 0.3947; 0.3418 0.3898 0.6396; 0.4093 0.3887 0.8862; 0.3919 0.6314 0.1485; 0.3495 0.6256 0.3997; 0.3959 0.6363 0.6482; 0.3550 0.6358 0.8974; 0.3402 0.8895 0.1255; 0.4042 0.8777 0.3827; 0.3364 0.8896 0.6295; 0.4136 0.8953 0.8740; 0.6475 0.1138 0.1480; 0.6019 0.1151 0.3972; 0.6485 0.1161 0.6493; 0.6033 0.1176 0.8988; 0.5925 0.3625 0.1359; 0.6624 0.3575 0.3824; 0.5921 0.3634 0.6349; 0.6593 0.3622 0.8854; 0.6481 0.6171 0.1477; 0.6006 0.6127 0.3980; 0.6460 0.6171 0.6486; 0.6028 0.6159 0.8987; 0.5889 0.8599 0.1335; 0.6558 0.8614 0.3846; 0.5897 0.8616 0.6339; 0.6594 0.8624 0.8853; 0.8969 0.1288 0.1485; 0.8570 0.1331 0.3993; 0.8988 0.1292 0.6483; 0.8543 0.1312 0.8988; 0.8410 0.3852 0.1279; 0.9123 0.3897 0.3813; 0.8412 0.3855 0.6304; 0.9093 0.3856 0.8755; 0.9052 0.6303 0.1484; 0.8504 0.6343 0.3986; 0.8960 0.6289 0.6489; 0.8503 0.6301 0.8985; 0.8420 0.8812 0.1418; 0.9034 0.8873 0.3905; 0.8411 0.8804 0.6428; 0.9060 0.8843 0.8924"}}, "notes_on_the_results": {"doubts": ["In PBEsol the band by the tetragonal structure turns sharply at its highest image, which thus wasn't climbing when the band ended. So that barrier is only that image's height, and may be no saddle's.", "A force of 1.66 eV/Å is left in the top of the route with the layers changing roles, so its energy isn't given.", "In r²SCAN, PBEsol and LDA, the top of the route with the layers changing roles didn't settle, so it has no value there.", "In images of the route with the layers changing roles, our DFT code warned of changed_order and no_initial_moments.", "The search for electronic states lowered the top of the route with the layers changing roles by 0.37 eV a cell in r²SCAN+rVV10 and 0.50 eV a cell in HSE06. The lower energy is used, but the atoms weren't relaxed again in that state."]}, "run_times": ["tighter r²SCAN+rVV10 relaxations of the phases in our DFT code, 5 runs (94 atoms): 86 to 196 s each on 8 vCPUs (Intel Xeon).", "one route's r²SCAN+rVV10 relaxations and elastic bands in our DFT code, with starts and steps from PET-MAD, 3 runs (94 atoms): 834 to 7,343 s each on 8 vCPUs (AMD EPYC).", "a search for paths with PET-MAD, and its r²SCAN+rVV10 saddles in our DFT code, 2 runs (94 atoms): 2,968 to 3,211 s each on 16 vCPUs (AMD EPYC).", "r²SCAN+rVV10 single points in our DFT code, with a search for lower electronic states and Bader charges (94 atoms): 2,713 s on 16 vCPUs (Intel Xeon).", "the phases, bands and saddle relaxed again in r²SCAN, in our DFT code, with steps from PET-MAD (94 atoms): 18,342 s on 8 vCPUs (AMD EPYC).", "tighter r²SCAN relaxations of the phases in our DFT code (94 atoms): 273 s on 8 vCPUs (AMD EPYC).", "r²SCAN single points in our DFT code, with a search for lower electronic states (94 atoms): 381 s on 16 vCPUs (AMD EPYC).", "the phases, bands and saddle relaxed again in PBEsol, in our DFT code, with steps from PET-MAD (94 atoms): 8,896 s on 8 vCPUs (AMD EPYC).", "tighter PBEsol relaxations of the phases in our DFT code (94 atoms): 407 s on 8 vCPUs (Intel Xeon).", "PBEsol single points in our DFT code, with a search for lower electronic states (94 atoms): 596 s on 16 vCPUs (AMD EPYC).", "the phases, bands and saddle relaxed again in LDA, in our DFT code, with steps from PET-MAD (94 atoms): 10,461 s on 8 vCPUs (AMD EPYC).", "tighter LDA relaxations of the phases in our DFT code (94 atoms): 178 s on 8 vCPUs (AMD EPYC).", "LDA single points in our DFT code, with a search for lower electronic states (94 atoms): 426 s on 16 vCPUs (AMD EPYC).", "HSE06 single points in our DFT code, with a search for lower electronic states (94 atoms): 225 s on one H200.", "r²SCAN+rVV10 single points in our DFT code, with a search for lower electronic states and Berry phases (94 atoms): 3,194 s on 16 vCPUs (AMD EPYC).", "r²SCAN single points in our DFT code, with a search for lower electronic states and Berry phases (94 atoms): 1,694 s on 16 vCPUs (AMD EPYC).", "PBEsol single points in our DFT code, with a search for lower electronic states and Berry phases (94 atoms): 1,863 s on 16 vCPUs (AMD EPYC).", "LDA single points in our DFT code, with a search for lower electronic states and Berry phases (94 atoms): 748 s on 16 vCPUs (AMD EPYC)."]}